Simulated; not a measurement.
{"formula": "VMoP2", "space_group": "Imm2", "property": "electric field gradients and quadrupole couplings", "method": {"name": "r²SCAN", "program": "dft", "known_error": "In our tests on 74 crystals, 83 quadrupole couplings of various elements lay typically 10% from the measured ones, and within 25% four times in five, though small ones can be far off."}, "notes": ["The gradients are for atoms at rest. Vzz is the tensor's principal value of largest size. A coupling is the size of eQVzz/h, for the isotope's tabulated quadrupole moment Q (Stone, IAEA, INDC(NDS)-0833, 2021). A site's number counts its element's sites in the structure's order."], "caution": "Some of these results are doubtful; see the notes after them.", "values": {"sites": {"V": {"Vzz_1e21_V_per_m2": -0.76, "asymmetry": 0.56, "Vzz_axis": "along a", "isotope": "51V", "quadrupole_coupling_size_MHz": 0.955, "highest_NQR_line_MHz": 0.198}, "Mo": {"Vzz_1e21_V_per_m2": -2.05, "asymmetry": 0.85, "isotope": "95Mo", "quadrupole_coupling_size_MHz": 1.09, "highest_NQR_line_MHz": 0.296}, "P1": {"Vzz_1e21_V_per_m2": 1.58, "asymmetry": 0.3}, "P2": {"Vzz_1e21_V_per_m2": -1.15, "asymmetry": 0.36}}}, "structure": {"cell": {"a": 3.179, "b": 3.196, "c": 10.879}, "sites": [["V", "2a", 0, 0, 0], ["Mo", "2b", 0, 0.5, 0.248], ["P", "2a", 0, 0, 0.5759], ["P", "2b", 0, 0.5, 0.835]], "relaxed_in": "r²SCAN", "starting_structure": "a calculated one, made by putting other elements into a structure from the Materials Project or the Crystallography Open Database and relaxing it with the learned potential PET-OMat"}, "ground_state": {"method": "r²SCAN", "program": "dft", "energy_above_hull_meV_per_atom": 22, "magnetic_order": "none"}, "notes_on_the_results": {"notes": ["By Löwdin's projections, V's d orbitals hold 4.09 electrons, and dxy + dx²−y² − (dxz + dyz)/2 − dz² is −0.01, with z along the axis of Vzz. These counts move charge from anions to cations, so they compare only between sites with like neighbours, and to about 0.03 electron. A positive imbalance makes Vzz more positive, but uneven p orbitals, which aren't counted, often outweigh it.", "At Mo, P1 and P2, a coarser mesh of k-points may change the gradient by up to a quarter, or by 0.04 × 10²¹ V/m² where it is small.", "Where the asymmetry is near 1, Vzz's sign and axis say little.", "The remaining notes are on the crystal's structure and ground state.", "The crystal lies 22 meV per atom above another structure of this formula, one from our own calculations in space group P6_3/mmc."]}, "run_times": {"this_property": ["r²SCAN single point with electric field gradients, 2 runs (4 atoms): 17 s (7,776 k-points) and 22 s (19,773 k-points) on 16 vCPUs.", "r²SCAN single point (4 atoms, 3,969 k-points): 22 s on 4 vCPUs (AMD EPYC).", "Together these used 12 vCPU-minutes."]}}